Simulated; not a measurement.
{"formula": "Mg2PdO4", "space_group": "Cmmm", "property": "Seebeck coefficient against doping and temperature", "of": {"carriers": "holes"}, "method": {"name": "Boltzmann equation at a constant relaxation time, on r²SCAN's bands with spin–orbit coupling", "program": "The DFT code and BoltzTraP2 26.3.1", "known_error": "In our only tests with gaps over 1 eV in r²SCAN, on three oxides and TiCoSb, whose gaps reach 2.2 eV, it fell short of all 14 measured coefficients, typically by a third."}, "notes": ["BoltzTraP2 interpolated the bands from 219 k-points that symmetry leaves distinct, and misses further points near the edges by about 1 meV.", "Each mass is that of one parabolic band with as many holes and the same conductivity or Seebeck coefficient.", "The values without an axis are for grains of all orientations side by side.", "While one sign of carrier conducts, the coefficient depends on how the relaxation time changes with energy, and not on its length. The second set of values has scattering in proportion to the density of states, which in doped crystals missed measurements by more, nearly always falling short, and sometimes had the wrong sign.", "Doping only moves the Fermi level in the static crystal's bands, which is crude at 10²¹ per cm³. Phonon drag and polarons are left out, and whether the crystal can be so doped or so heated isn't calculated.", "The remaining notes are on the crystal's structure and ground state.", "In our tests on compounds of Rh, Ir, Pd, Pt or Au with oxygen or a halogen, the gap in r²SCAN was typically 30 to 50% narrower than HSE06's, which may itself be too wide."], "caution": "Some of these results are doubtful; see the notes after them.", "values": {"net_doping_per_cm3": [1e+18, 1e+19, 1e+20, 1e+21], "seebeck_coefficient_microvolt_per_K": {"300 K": [584, 387, 198, 63], "600 K": [680, 482, 288, 124], "900 K": [748, 550, 354, 178]}, "seebeck_coefficient_with_scattering_by_density_of_states_microvolt_per_K": {"300 K": [531, 334, 152, 30], "600 K": [619, 421, 228, 59], "900 K": [672, 474, 278, 95]}, "seebeck_coefficient_by_axis_microvolt_per_K": {"a": {"300 K": [580, 382, 193, 56], "600 K": [669, 471, 276, 107], "900 K": [726, 528, 332, 151]}, "b": {"300 K": [589, 391, 203, 70], "600 K": [690, 492, 298, 133], "900 K": [754, 556, 360, 180]}, "c": {"300 K": [583, 386, 197, 62], "600 K": [682, 484, 290, 130], "900 K": [764, 567, 372, 204]}}, "conductivity_over_relaxation_time_1e18_per_ohm_m_s": {"300 K": [0.014, 0.14, 1.3, 12], "600 K": [0.012, 0.12, 1.2, 11], "900 K": [0.01, 0.1, 1.0, 9.1]}, "conductivity_over_relaxation_time_by_axis_1e18_per_ohm_m_s": {"a": {"300 K": [0.015, 0.15, 1.5, 12], "600 K": [0.013, 0.13, 1.3, 11], "900 K": [0.01, 0.1, 1.0, 8.4]}, "b": {"300 K": [0.015, 0.15, 1.5, 15], "600 K": [0.014, 0.14, 1.4, 14], "900 K": [0.013, 0.13, 1.3, 11]}, "c": {"300 K": [0.01, 0.1, 1.0, 9.0], "600 K": [0.0094, 0.094, 0.93, 8.3], "900 K": [0.0082, 0.082, 0.81, 7.4]}}, "fermi_level_below_the_valence_band_top_eV": {"300 K": [-0.11, -0.05, 0.02, 0.16], "600 K": [-0.28, -0.16, -0.03, 0.14], "900 K": [-0.48, -0.3, -0.12, 0.09]}, "conductivity_mass_in_electron_masses": {"300 K": [2.1, 2.1, 2.1, 2.4], "600 K": [2.3, 2.3, 2.3, 2.6], "900 K": [2.7, 2.7, 2.7, 3.1]}, "seebeck_mass_in_electron_masses": {"300 K": [2.0, 2.0, 2.0, 2.2], "600 K": [2.1, 2.1, 2.1, 2.3], "900 K": [2.4, 2.4, 2.4, 2.6]}, "highest_power_factor_over_relaxation_time_1e10_W_per_m_K2_s": {"300 K": 5.8, "600 K": 17, "900 K": 29}, "doping_at_that_power_factor_per_cm3": {"300 K": 2e+20, "600 K": 1e+21, "900 K": 1e+21}, "seebeck_coefficient_at_that_power_factor_microvolt_per_K": {"300 K": 135, "600 K": 124, "900 K": 178}, "gap_of_these_bands_eV": 1.99}, "structure": {"cell": {"a": 5.951, "b": 8.487, "c": 3.001}, "sites": [["Mg", "4e", 0.25, 0.25, 0], ["Pd", "2c", 0.5, 0, 0.5], ["O", "4g", 0.2777, 0, 0], ["O", "4j", 0, 0.2635, 0.5]], "relaxed_in": "r²SCAN", "starting_structure": "a guess, made by putting other elements into another crystal's structure, and relaxing or resizing it with learned potentials"}, "ground_state": {"method": "r²SCAN", "program": "dft", "energy_above_hull_meV_per_atom": 0, "magnetic_order": "none"}, "notes_on_the_results": {"notes": ["The bands have a gap of 1.99 eV, against a gap of 1.99 eV without spin–orbit coupling.", "Within 0.3 eV of their top, the valence bands have maxima at the zone-boundary point k = (0, 1, 0) (one valley) and at the zone-boundary point k = (0, 0, 0.5) (one valley, 0.27 eV lower). Here k is in the reciprocal axes of the conventional cell. Valleys with a barrier of under 15 meV between them count as one.", "The highest power factor is sought among the dopings of 10¹⁷ to 10²¹ per cm³ that give the coefficient the carriers' own sign, and leave the Fermi level within 0.5 eV of the gap. At 600 and 900 K it is still rising at one of those limits."]}, "run_times": {"this_property": ["r²SCAN+SOC single point with band energies, 2 runs (7 atoms, 120 k-points): 7 s (bands at 100 k-points) and 11 s (bands at 142 k-points) on 16 vCPUs (AMD EPYC).", "r²SCAN+SOC single point with band energies (7 atoms, 120 k-points, bands at 13 k-points): 8 s on 4 vCPUs (AMD EPYC).", "BoltzTraP2, band interpolation and Boltzmann transport (7 atoms, 7 bands, 219 irreducible k-points): 7 s on 4 vCPUs (Intel Xeon).", "BoltzTraP2, band interpolation and search for valleys (7 atoms, 7 bands, 219 irreducible k-points): 3 s on 4 vCPUs (Intel Xeon).", "Together these used 6.0 vCPU-minutes."]}}